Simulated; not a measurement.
{"step": "CHCHCHC* → CCHCHC* + H*", "face": "C54-TiSi₂(131)", "about": "Part of a network of reactions for the thermal atomic layer deposition of TiSi2 on itself. The slab was cut from the crystal at rev-vdW-DF2's lattice (a = 4.805, b = 8.267, c = 8.541 Å), and is 7.5 Å thick, with its lowest 50% of atoms held and Si and Ti outermost. In rev-vdW-DF2 its surface energy is 10% above that of the lowest face that was tried, (111), at chemical potentials midway between those of the film's equilibria with its two neighbouring solids. In rev-vdW-DF2's tests of this slab with Cl, CO and an adatom, a finer k-mesh than the energies' moved an energy of adsorption by up to 0.01 eV (0.8%), a wider cell (where the site was the same) by 0.008 eV (0.5%), and more held layers by 0.01 eV (0.7%), where the percentages are of those energies' mean size. By rev-vdW-DF2's static energies this ending would take up more Si even at the film's Si-poor limit, so a lone fragment here binds to a face that would probably be partly covered. The film is taken to be this form of the crystal, though it may grow in another, or be amorphous.", "method": "Plane-wave PAW DFT in our DFT code. rev-vdW-DF2 made the structures and vibrations, from starts that learned potentials proposed, and r²SCAN+rVV10, optB88-vdW and RPBE are single points on those structures. optB88-vdW is close kin to rev-vdW-DF2, so their agreement shows little, and RPBE has no dispersion, so it binds large fragments too weakly. A star marks what is adsorbed. Each fragment is alone in its cell on a clean face, where a film that grows is crowded and rough. Energies are electronic, with no zero-point energy unless they say so. The slab is Ti24Si48, with its lowest 36 atoms held, in a cell of 1.11 nm² by 22.5 Å, with a dipole correction. Its k-mesh is 2×2 shifted for structures and 3×3 shifted for energies, which are extrapolated from a Gaussian smearing of 0.2 eV. Each energy had a search for lower electronic states. rev-vdW-DF2's also tested for a magnet, and the other methods have spin only where it found one. Wavenumbers are with the slab held still, so by the reduced mass the stretch of a bond to one of its atoms is too low, by up to about half where that atom is much the lighter. Reactants and products are each at their lowest found, and apart, from runs that aren't among those timed here. Atoms count as bonded within 1.22 times the sum of their covalent radii plus 0.1 Å, and hollows of different stacking aren't told apart.", "search": "The learned potential PET-MAD began 18 scans and 40 guesses with the bonds half made, and refined the lowest, which it also tried at 24 other places. Another learned potential climbed from 32 copies of the lowest tops. DFT tried 3 of the lowest paths, and a lower one may exist. Moves between sites and conformers are taken to be faster than the step. One calculator jumped between all these structures, which is the likely cause of any warning on its trajectory's energy.", "known_errors": ["Against 15 barriers of small molecules on Ru, Rh, Ir and NiAl, derived from measurements (three are those of functionals that match molecular beams, one of them RPBE), the mean absolute error was 0.41 eV (46% of the mean size) in rev-vdW-DF2, 0.50 (55%) in r²SCAN+rVV10, 0.35 (39%) in optB88-vdW and 0.16 (18%) in RPBE. On average rev-vdW-DF2 put the 7 from the gas 0.56 eV (77%) too low, the 5 splittings on the surface 0.29 eV (31%) too low and the 3 recombinations 0.28 eV (22%) too high. In rev-vdW-DF2, 29 differences between them of over 0.2 eV (0.87 on average) were 58% off, and 86% had the right sign. So rev-vdW-DF2 missed our pass mark (0.2 eV and 25%, with differences under 50% off and 85% right in sign). RPBE met it. Trends between faces are barely tested. No measured case had a halogen, a precursor or a large ligand, or was on Mo or a silicide.", "A random 162 steps were searched again on PET-MAD alone, about three times as hard and from another seed. In rev-vdW-DF2 its top was over 0.1 eV lower (about 14% of a typical barrier) in 24, and that much higher in 11. Only 10 of the lower ones were converged saddles that lead to the products, and those were at most 0.5 eV lower.", "As a test of the program alone, VASP made r²SCAN+rVV10 single points on the same structures for 1099 steps of smaller fragments without spin. Its barriers differed from our DFT code's by a mean 0.004 eV (0.6% of their mean size), and by at most 0.03."], "outcome": "The top is a saddle that was converged on DFT's forces, with a negative curvature along its mode. DFT relaxations from its two sides gave the structures before and after it. Those could stop at 0.05 eV/Å, so either may be a shelf and no true minimum.", "top_above_the_reactants_eV": {"rev-vdW-DF2": 1.0, "r²SCAN+rVV10": 1.13, "optB88-vdW": 1.06, "RPBE": 1.09, "range": "0.13 eV, 12% of their mean size (0.13 eV without RPBE)"}, "reaction_energy_eV": {"rev-vdW-DF2": 0.52, "r²SCAN+rVV10": 0.62, "optB88-vdW": 0.52, "RPBE": 0.6, "range": "0.10 eV, 18% of their mean size (0.10 eV without RPBE)", "signs": "agree"}, "rates": {"about": "By transition-state theory, at kT/h over the highest in free energy of the top and the two sides, with no tunnelling, diffusion or count of equivalent paths. Where two fragments meet, a constant is per site, and is to be multiplied by both coverages. The adsorbate's atoms vibrate harmonically on a rigid slab, with imaginary modes and those under 50 cm⁻¹ raised to that, which understates the entropy of what is loosely bound.", "°C": [200, 300, 400], "forward": {"rev-vdW-DF2_zero_point_change_to_the_top_eV": -0.15, "rev-vdW-DF2_prefactor_over_the_top_at_300_°C_per_s": "7.5e+12", "log10_rate_constant_per_s": {"rev-vdW-DF2": [3.7, 5.4, 6.5], "r²SCAN+rVV10": [2.3, 4.2, 5.5], "optB88-vdW": [3.1, 4.9, 6.1], "RPBE": [2.7, 4.5, 5.8], "range": [1.4, 1.2, 1.0], "range_without_RPBE": [1.4, 1.2, 1.0]}}, "backward": {"rev-vdW-DF2_zero_point_change_to_the_top_eV": -0.03, "rev-vdW-DF2_prefactor_over_the_top_at_300_°C_per_s": "8.5e+12", "log10_rate_constant_per_s": {"rev-vdW-DF2": [8.0, 8.9, 9.6], "r²SCAN+rVV10": [7.7, 8.7, 9.3], "optB88-vdW": [7.4, 8.4, 9.1], "RPBE": [7.9, 8.8, 9.5], "range": [0.6, 0.5, 0.5], "range_without_RPBE": [0.6, 0.5, 0.5]}}}, "in_rev-vdW-DF2": {"apart": {"CHCHCHC*": "C to 2 Si and 2 Ti; C to 1 Ti (×2); C to 1 Si and 2 Ti", "CCHCHC*": "C to 2 Si and 1 Ti; C to 1 Ti (×2); C to 1 Si and 2 Ti", "H*": "H to 2 Ti"}, "along_the_path": {"before": {"eV_against_the_top_on_the_structures_mesh": -0.51, "parting_C6–H7_Å": 1.14, "bonded": "C to 2 Si and 1 Ti; C to 1 Ti (×2); C to 1 Si and 2 Ti; H to 1 Ti"}, "top": {"eV_against_the_top_on_the_structures_mesh": 0.0, "parting_C6–H7_Å": 1.61, "bonded": "C to 2 Si and 1 Ti; C to 1 Ti (×2); C to 1 Si and 2 Ti; H to 1 Ti"}, "after": {"eV_against_the_top_on_the_structures_mesh": -0.39, "parting_C6–H7_Å": 2.52, "bonded": "C to 2 Si and 1 Ti; C to 1 Ti (×2); C to 1 Si and 2 Ti; H to 1 Si and 1 Ti"}}, "at_the_top": {"bonds_to_the_slab_Å": {"C1–Si(s)": [1.92, 1.96], "C1–Ti(s)": [2.16], "C2–Ti(s)": [2.29], "C4–Ti(s)": [2.29], "C6–Si(s)": [1.93], "C6–Ti(s)": [2.05, 2.21], "H7–Ti(s)": [1.78]}, "own_bonds_Å": {"C1–C2": 1.44, "C2–H3": 1.1, "C2–C4": 1.43, "C4–H5": 1.1, "C4–C6": 1.43}, "bader_charge_e": -2.95, "bader_charges_e": {"C1": -1.48, "C2": -0.11, "H3": 0.04, "C4": -0.11, "H5": 0.04, "C6": -1.17, "H7": -0.16}, "work_function_eV": {"clean": 4.38, "with_it": 4.26}, "d_band_centre_of_the_bonded_atoms_when_clean_eV": 1.09, "largest_move_of_a_slab_atom_Å": 0.25, "wavenumbers_cm-1": "1037i 219 285 342 378 447 475 542 556 638 774 791 889 1016 1161 1220 1321 1360 1570 3012 3029", "structure_Å": "C1 0.00 0.00 0.78; C2 0.89 0.17 1.89; H3 0.64 0.93 2.64; C4 2.23 -0.33 1.98; H5 2.84 0.11 2.78; C6 2.84 -1.16 0.99; H7 2.06 -2.57 1.04; Si(s) 0.20 -1.36 -0.61; Si(s) -0.82 1.55 -0.02; Ti(s) 1.89 0.47 -0.15; Ti(s) 2.75 -2.45 -0.61; Si(s) 4.43 -0.63 0.03"}}, "run_times": ["a search for a fragment's poses with the learned potential PET-MAD (79 atoms): 525 s on 16 vCPUs (Intel Xeon).", "a search for a step's saddles with the learned potential PET-MAD (79 atoms): 268 s on 16 vCPUs (AMD EPYC).", "rev-vdW-DF2 search for a saddle and its ends in our DFT code, with the learned potential PET-MAD choosing the steps (79 atoms): 467 s on 16 vCPUs (Intel Xeon).", "rev-vdW-DF2 relaxation of a slab in our DFT code (72 atoms): 31 s on 16 vCPUs (AMD EPYC).", "rev-vdW-DF2 single point on a slab in our DFT code, with a search for lower electronic states, 3 runs (72 to 79 atoms): 17 to 598 s each on 16 vCPUs (AMD EPYC, Intel Xeon).", "r²SCAN+rVV10 single point on a slab in our DFT code, with a search for lower electronic states, 2 runs (72 to 79 atoms): 97 to 274 s each on 16 vCPUs (AMD EPYC, Intel Xeon).", "optB88-vdW single point on a slab in our DFT code, with a search for lower electronic states, 2 runs (72 to 79 atoms): 41 to 50 s each on 16 vCPUs (AMD EPYC, Intel Xeon).", "RPBE single point on a slab in our DFT code, with a search for lower electronic states, 2 runs (72 to 79 atoms): 34 to 38 s each on 16 vCPUs (AMD EPYC, Intel Xeon).", "searches for saddles and their ends with a learned potential, and not DFT (79 atoms): 17 s on one shared H100.", "rev-vdW-DF2 force constants of an adsorbate by finite differences in our DFT code, 2 runs (79 atoms): 166 to 900 s each on 16 vCPUs (AMD EPYC, Intel Xeon)."]}